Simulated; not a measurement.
{"material": "amorphous SiO₂/largely crystalline HfO₂ with an oxide layer of 50% Hg and 50% Yb", "family": "dipole layers between amorphous silica and largely crystalline hafnia", "design": {"dopant": "Yb", "codopant": "Hg", "share": 50}, "added_cations_1e14_per_cm2": {"Hg": 3.63, "Yb": 3.63}, "method": "Learned potentials made this structure. NEP89 quenched the two films, and PET-MAD relaxed them, and then, with every mass set to 25 u, melted the middle of the stack at 5000 K, held it at 3200 K for 4.5 ps, cooled it to 1400 K in 9 ps and then to 100 K, and relaxed it. r²SCAN in VASP at 420 eV (PAW, Γ point, dipole correction) then relaxed it for up to 12 steps, towards 0.12 eV/Å. Atoms tagged 0 stayed where the potentials put them, and those tagged 2 moved as one body. A threshold shift is the vacuum step of a blank, which is the same stack with a layer of HfO₂, less this stack's. The learned potential is poor for open 4f shells, so it melted Lu in place of Yb, and only the DFT relaxation tells the two apart. There Yb is trivalent, with its 4f electrons held in the core, so their levels are left out of the gap. Our DFT code has no PAW file of Eu, Gd or Yb with 4f in the core, so VASP calculated these cells. The undoped ones are our DFT code's.", "check_against_measurements": "This method missed its check: for six elements, differences between mean shifts were 0.32 V off, where 0.25 was allowed and predicting no change gives 0.44. That supports a large change's direction, and not its size. The other quantities are unchecked. No measured shift was compared for Hg. No measured shift was compared for Yb.", "limits": "There is no silicon channel, gate metal or fixed charge, and the layer was put at the interface by hand. The potentials have no explicit long-range electrostatics. PET-MAD's energies favour large dipoles more than r²SCAN's do, so it probably exaggerates differences between layers. The slab's free faces can set its gap. The melt's height is fixed by an assumed volume for each oxide, which the added thickness mostly repeats.", "note": "This is one small glass. Its step scatters from glass to glass by 0.6 to 1.2 V, depending on the layer, so only the mean of many is a prediction. A state's shares are of its weight inside VASP's PAW spheres, and another division would give other shares.", "zero_of_the_shifts": "The blank only adds HfO₂ to HfO₂, which should shift nothing, yet its vacuum step lies 0.26 ± 0.05 V from that of the stack with no layer, for an unknown cause. So the zero of these shifts is unsure by about that much, and those from the blank were mostly more negative than the measured ones.", "r2SCAN": {"vacuum_step_hafnia_less_silica_eV": -1.452, "slab_gap_eV": 2.221, "highest_filled_state_shares": {"Si": 0.02, "O": 0.93, "Hf": 0.01, "Hg": 0.01, "Yb": 0.03}, "lowest_empty_state_shares": {"Si": 0.01, "O": 0.45, "Hf": 0.07, "Hg": 0.45, "Yb": 0.02}, "threshold_shift_V": -0.021, "largest_force_left_eV_per_angstrom": 1.246, "dopants": {"Hg": {"effective_coordination_number": 2.85, "oxygen_bond_angstrom": 2.137, "share_of_its_oxygens_on_Si": 0.23, "share_of_its_oxygens_on_Hf": 0.85}, "Yb": {"effective_coordination_number": 5.17, "oxygen_bond_angstrom": 2.198, "share_of_its_oxygens_on_Si": 0.33, "share_of_its_oxygens_on_Hf": 0.61}}, "Si_O_Si_bridges": 43, "oxygens_on_one_Si": 10, "O_O_bonds": 0}, "structure_from_the_learned_potentials": {"cell_angstrom": [10.5, 10.5, 29.0], "elements": "Si Si O O O O O Si O O Si O O O Si O O O Si O O Si Si O O O O Si O O O O Si O Si O Si O Si O O O O O Si O Si Si Si O O Si Si O O O O O O Si O O O O O Si O Si Si O Si O O O O Hf O Hf Hf Hf O O O O O O Hf Hf Hf O O O Hf Hf Hf O O O O O Hf O O O O Hf Hf O O Hf O Hf O O O Hf Hf O O O Hf Hf O O Hf O Hf Hf O Hf O Hf O O O O O O O O O O O O Hg Yb Hg Yb O O O Hg O O O O O Yb O Hg O Yb", "tags": "000111010100000011001001000110110001111011011111100000000101101100010110222122122112112112122112112122221111222212121212121111222122111111112222111111111111111111", "positions_angstrom": [[7.484, 8.54, 6.214], [7.099, 0.85, 6.202], [1.597, 6.34, 5.871], [2.965, 3.006, 17.486], [2.941, 4.588, 12.865], [6.153, 0.176, 12.29], [4.735, 9.194, 8.88], [2.341, 10.257, 11.152], [6.748, 2.186, 5.336], [9.798, 2.612, 11.488], [2.865, 2.581, 6.339], [6.34, 3.605, 7.446], [8.898, 7.745, 6.26], [1.711, 3.65, 5.902], [1.023, 4.974, 6.513], [5.766, 0.5, 7.102], [1.1, 7.774, 12.999], [7.532, 5.454, 14.601], [5.43, 6.338, 5.977], [4.28, 2.982, 5.699], [5.466, 4.326, 12.153], [6.027, 9.98, 8.352], [9.657, 0.68, 8.032], [4.07, 4.059, 15.251], [5.428, 6.012, 7.592], [2.886, 7.628, 7.828], [1.308, 4.886, 8.115], [4.011, 3.612, 12.073], [9.676, 8.291, 11.188], [9.919, 5.189, 6.321], [6.649, 0.268, 9.615], [7.951, 4.718, 12.047], [6.574, 5.019, 8.229], [10.076, 2.051, 8.827], [5.82, 3.424, 5.905], [1.481, 3.131, 10.101], [7.025, 0.801, 11.098], [3.959, 2.217, 12.792], [0.114, 7.16, 11.916], [6.456, 7.503, 5.548], [2.931, 0.988, 10.214], [9.817, 4.529, 9.648], [7.07, 8.876, 7.762], [0.678, 10.479, 11.209], [6.75, 4.018, 11.24], [6.564, 4.726, 9.789], [7.979, 5.94, 13.129], [2.731, 4.538, 14.496], [9.761, 9.838, 10.738], [3.097, 2.569, 7.938], [2.08, 8.963, 5.742], [1.762, 10.338, 6.573], [2.645, 7.499, 6.224], [8.332, 1.097, 7.222], [2.472, 10.2, 8.016], [7.482, 9.965, 5.402], [10.321, 6.966, 8.272], [2.53, 8.891, 10.232], [4.007, 6.961, 5.534], [0.372, 5.707, 9.23], [2.081, 5.923, 15.023], [2.395, 1.121, 5.818], [9.524, 10.009, 9.144], [3.899, 3.435, 10.416], [0.201, 0.15, 6.902], [9.241, 6.435, 7.151], [7.943, 5.784, 7.842], [10.381, 3.047, 10.067], [3.154, 8.936, 8.75], [8.498, 0.085, 11.497], [2.869, 2.491, 9.593], [5.884, 4.93, 5.25], [5.648, 4.188, 21.734], [5.65, 7.689, 21.727], [8.176, 0.695, 21.928], [8.232, 7.756, 19.504], [8.173, 7.693, 21.925], [4.392, 0.688, 23.311], [1.848, 1.887, 16.229], [9.641, 4.191, 23.323], [2.922, 7.685, 21.918], [8.191, 4.458, 18.326], [3.523, 1.107, 15.711], [0.401, 0.701, 21.73], [7.007, 2.539, 20.101], [6.972, 6.038, 20.077], [4.393, 4.186, 23.317], [0.546, 7.134, 14.88], [0.936, 7.622, 19.531], [5.682, 2.44, 23.691], [9.451, 1.834, 19.44], [0.397, 4.189, 21.74], [9.642, 7.692, 23.312], [2.658, 3.992, 19.272], [6.033, 4.227, 19.431], [3.242, 2.434, 23.746], [7.32, 9.586, 20.017], [7.198, 7.261, 12.698], [0.433, 9.443, 23.674], [1.754, 9.485, 20.117], [1.81, 9.439, 22.207], [0.399, 7.687, 21.73], [2.926, 0.692, 21.921], [3.243, 9.436, 23.732], [0.703, 4.069, 18.363], [7.658, 0.873, 19.061], [0.588, 0.634, 19.552], [9.896, 9.009, 19.243], [8.492, 5.947, 23.745], [9.645, 0.692, 23.315], [5.652, 0.699, 21.732], [1.806, 2.439, 22.22], [1.797, 5.812, 20.167], [5.681, 9.44, 23.679], [1.733, 2.259, 20.091], [7.058, 5.941, 22.216], [4.887, 2.678, 16.461], [8.173, 4.192, 21.937], [7.703, 7.77, 17.651], [3.243, 5.941, 23.743], [9.927, 10.05, 16.138], [7.06, 9.443, 22.215], [9.739, 6.35, 19.582], [0.326, 1.003, 15.018], [4.183, 7.302, 18.439], [5.914, 4.139, 17.391], [4.39, 7.686, 23.306], [1.805, 5.936, 22.219], [8.494, 9.442, 23.743], [9.7, 4.253, 19.506], [0.432, 5.943, 23.691], [7.058, 2.442, 22.222], [0.757, 8.642, 16.079], [4.272, 5.396, 19.215], [9.69, 6.215, 16.046], [5.352, 7.148, 16.918], [8.928, 9.276, 14.681], [2.993, 10.141, 12.575], [2.286, 7.464, 18.109], [4.748, 9.219, 18.668], [8.494, 2.441, 23.75], [5.681, 5.94, 23.683], [0.434, 2.438, 23.694], [2.922, 4.188, 21.934], [4.39, 0.692, 19.541], [7.277, 9.161, 13.421], [9.913, 4.118, 15.814], [4.517, 0.51, 13.77], [7.024, 2.414, 11.057], [0.863, 0.7, 17.569], [1.554, 3.404, 14.885], [10.466, 1.793, 13.172], [8.327, 0.022, 17.33], [5.839, 9.499, 14.895], [4.364, 2.88, 19.678], [9.653, 6.315, 13.032], [0.806, 6.33, 10.671], [6.238, 9.349, 16.937], [5.985, 1.911, 14.989], [7.905, 2.614, 15.226], [6.03, 1.122, 17.804], [7.299, 5.853, 16.657]]}, "structure_after_r2SCAN": {"cell_angstrom": [10.5, 10.5, 29.0], "elements": "Si Si O O O O O Si O O Si O O O Si O O O Si O O Si Si O O O O Si O O O O Si O Si O Si O Si O O O O O Si O Si Si Si O O Si Si O O O O O O Si O O O O O Si O Si Si O Si O O O O Hf O Hf Hf Hf O O O O O O Hf Hf Hf O O O Hf Hf Hf O O O O O Hf O O O O Hf Hf O O Hf O Hf O O O Hf Hf O O O Hf Hf O O Hf O Hf Hf O Hf O Hf O O O O O O O O O O O O Hg Yb Hg Yb O O O Hg O O O O O Yb O Hg O Yb", "tags": "000111010100000011001001000110110001111011011111100000000101101100010110222122122112112112122112112122221111222212121212121111222122111111112222111111111111111111", "positions_angstrom": [[7.484, 8.54, 6.214], [7.099, 0.85, 6.202], [1.597, 6.34, 5.871], [3.212, 3.157, 17.247], [3.086, 4.722, 12.742], [6.312, 0.32, 12.269], [4.735, 9.194, 8.88], [2.423, 10.272, 11.142], [6.748, 2.186, 5.336], [9.8, 2.676, 11.478], [2.865, 2.581, 6.339], [6.34, 3.605, 7.446], [8.898, 7.745, 6.26], [1.711, 3.65, 5.902], [1.023, 4.974, 6.513], [5.766, 0.5, 7.102], [1.292, 7.956, 12.822], [7.918, 5.489, 14.352], [5.43, 6.338, 5.977], [4.28, 2.982, 5.699], [5.603, 4.122, 12.224], [6.027, 9.98, 8.352], [9.657, 0.68, 8.032], [4.224, 4.212, 15.098], [5.428, 6.012, 7.592], [2.886, 7.628, 7.828], [1.308, 4.886, 8.115], [4.056, 3.574, 12.064], [9.846, 8.322, 11.079], [9.919, 5.189, 6.321], [6.7, 0.243, 9.599], [8.014, 4.803, 11.858], [6.574, 5.019, 8.229], [10.076, 2.051, 8.827], [5.82, 3.424, 5.905], [1.518, 3.09, 10.124], [7.146, 0.85, 11.017], [3.838, 2.231, 12.853], [0.365, 7.24, 11.756], [6.456, 7.503, 5.548], [3.031, 0.979, 10.195], [9.878, 4.567, 9.674], [7.07, 8.876, 7.762], [0.769, 10.55, 11.199], [6.796, 4.024, 11.139], [6.435, 4.831, 9.797], [8.274, 6.06, 12.838], [2.889, 4.755, 14.37], [9.885, 9.882, 10.695], [3.097, 2.569, 7.938], [2.08, 8.963, 5.742], [1.762, 10.338, 6.573], [2.645, 7.499, 6.224], [8.332, 1.097, 7.222], [2.472, 10.2, 8.016], [7.482, 9.965, 5.402], [10.321, 6.966, 8.272], [2.531, 8.894, 10.233], [4.007, 6.961, 5.534], [0.425, 5.731, 9.204], [2.157, 6.124, 14.827], [2.395, 1.121, 5.818], [9.559, 10.008, 9.127], [3.966, 3.414, 10.413], [0.201, 0.15, 6.902], [9.241, 6.435, 7.151], [7.943, 5.784, 7.842], [10.418, 3.061, 10.051], [3.154, 8.936, 8.75], [8.609, 0.113, 11.461], [2.914, 2.485, 9.585], [5.884, 4.93, 5.25], [6.076, 4.488, 21.347], [6.079, 7.989, 21.341], [8.604, 0.995, 21.542], [8.644, 8.057, 19.152], [8.601, 7.993, 21.538], [4.82, 0.988, 22.925], [2.198, 2.001, 15.959], [10.07, 4.491, 22.937], [3.35, 7.985, 21.532], [8.829, 4.7, 17.647], [3.898, 1.154, 15.637], [0.829, 1.001, 21.343], [7.459, 2.91, 19.728], [7.437, 6.232, 19.633], [4.821, 4.486, 22.93], [0.704, 7.542, 14.701], [1.336, 7.918, 19.136], [6.11, 2.74, 23.304], [9.809, 2.058, 19.042], [0.825, 4.489, 21.354], [10.07, 7.992, 22.926], [2.963, 4.302, 18.975], [6.229, 4.468, 19.172], [3.67, 2.734, 23.359], [7.74, 9.863, 19.657], [7.459, 7.397, 12.65], [0.861, 9.743, 23.288], [2.108, 9.776, 19.748], [2.238, 9.739, 21.82], [0.828, 7.987, 21.343], [3.354, 0.992, 21.534], [3.671, 9.736, 23.346], [1.069, 4.388, 18.145], [7.974, 1.172, 18.728], [0.968, 0.96, 19.247], [10.287, 9.263, 18.671], [8.92, 6.246, 23.358], [10.073, 0.992, 22.928], [6.08, 0.999, 21.345], [2.234, 2.739, 21.833], [2.192, 6.145, 19.814], [6.109, 9.74, 23.292], [2.115, 2.538, 19.748], [7.486, 6.241, 21.83], [5.158, 2.824, 16.395], [8.601, 4.492, 21.55], [8.087, 8.1, 17.327], [3.671, 6.241, 23.356], [10.266, 10.161, 16.133], [7.488, 9.743, 21.829], [10.128, 6.646, 19.235], [0.514, 1.155, 14.935], [4.573, 7.562, 18.221], [6.281, 4.352, 17.118], [4.818, 7.986, 22.92], [2.233, 6.236, 21.832], [8.922, 9.742, 23.356], [9.97, 4.58, 19.168], [0.86, 6.243, 23.304], [7.486, 2.742, 21.835], [1.183, 8.836, 16.016], [4.585, 5.662, 18.941], [9.802, 6.552, 15.768], [5.746, 7.402, 16.729], [9.504, 9.176, 14.539], [3.129, 10.145, 12.537], [2.722, 7.711, 17.787], [5.084, 9.462, 18.463], [8.922, 2.741, 23.364], [6.109, 6.24, 23.297], [0.862, 2.738, 23.307], [3.35, 4.488, 21.548], [4.634, 0.914, 19.281], [7.682, 9.332, 13.331], [10.553, 4.609, 15.814], [4.661, 0.496, 13.666], [7.18, 2.463, 10.864], [1.235, 0.869, 17.296], [1.673, 3.592, 14.777], [10.552, 1.891, 13.126], [8.56, 0.298, 17.026], [6.266, 9.683, 14.751], [4.696, 3.153, 19.334], [9.904, 6.308, 12.748], [1.035, 6.373, 10.55], [6.546, 9.625, 16.778], [6.228, 1.949, 14.889], [7.306, 3.555, 14.308], [6.291, 1.429, 17.604], [7.656, 6.181, 16.494]]}, "run_times": ["melt and quench of 2 cells with the learned potential PET-MAD, 64 runs (162 atoms): 2,066 to 5,110 s each on 4 vCPUs (AMD EPYC, Intel Xeon).", "r²SCAN relaxation in VASP, 114 runs (162 atoms): 1,235 to 19,064 s each on 16 vCPUs (AMD EPYC, Intel Xeon).", "HSE06 single point in VASP, 3 runs (162 atoms): 1,603 to 1,974 s each on 16 vCPUs (AMD EPYC)."]}